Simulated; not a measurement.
{"formula": "CdSiP2", "space_group": "I-42d", "property": "the gap and the moments in a hybrid functional", "method": {"name": "a hybrid functional, starting from the crystal as relaxed in r²SCAN", "program": "dft", "settings": {"hybrid": "r2SCAN0"}, "run_in": "r²SCAN0", "as_run": ["The DFT code calculated the crystal as relaxed in r²SCAN, with no atom moved, in r²SCAN0, which has 25% exact exchange at every range, with the rest of exchange and correlation from r²SCAN."], "in_general": "Bands and any moments are made self-consistent in the hybrid from the ground state's magnetic order, with atoms held and without spin–orbit coupling. The less a crystal screens, the more exact exchange it needs. In our tests against 125 nonmagnetic solids' measured gaps, HSE06 was mostly nearer where PBE0 gave under 5 eV, which averaged 0.5 too wide. PBE0 was nearer above. Beyond 6.5 eV both fell short. The DFT code gives the levels and the moments, and our own scripts find the band edges among them."}, "notes": ["The DFT code calculated the crystal as relaxed in r²SCAN, with no atom moved, in r²SCAN0, which has 25% exact exchange at every range, with the rest of exchange and correlation from r²SCAN."], "structure": {"cell": {"a": 5.696, "c": 10.476}, "sites": [["Cd", "4a", 0, 0, 0], ["Si", "4b", 0, 0, 0.5], ["P", "8d", 0.2963, 0.25, 0.125]], "relaxed_in": "r²SCAN", "starting_structure": "a calculated one from the Open Quantum Materials Database"}, "values": {"band_gap_by_r²SCAN0_in_eV": 2.8}, "notes_on_the_results": {"notes": ["Band gap (r²SCAN0): 2.80 eV, direct, at Γ. r²SCAN's own gap is 1.60 eV, and direct."]}, "run_times": {"this_calculation": ["r²SCAN0 single point with band energies (8 atoms, 75 k-points, bands at 3 k-points): 40 s on 16 vCPUs (Intel Xeon)."]}}